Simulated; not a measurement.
{"step": "N2O* → N2* + O*", "covered_by": "Me-amd*, 4 in the cell, or 2.5 a nm²", "abbreviations": {"Me-amd": "N,N'-dimethylacetamidinate, C4H9N2"}, "face": "Rh(111)", "about": "Part of a network of reactions for the thermal atomic layer deposition of Rh on itself. The slab was cut from the crystal at rev-vdW-DF2's lattice (a = 3.811 Å), and is 6.6 Å thick, with its lowest 50% of atoms held. In rev-vdW-DF2's tests of this slab with Cl, CO and an adatom, a finer k-mesh than the energies' moved an energy of adsorption by up to 0.01 eV (0.6%), a wider cell (where the site was the same) by 0.04 eV (2.1%), and more held layers by 0.06 eV (3.0%), where the percentages are of those energies' mean size. The clean slab has no moment in rev-vdW-DF2, but r²SCAN+rVV10 has a magnetic state that is 3 meV an atom lower, which isn't used.", "method": "Plane-wave PAW DFT in our DFT code. rev-vdW-DF2 made the structures and vibrations, from starts that learned potentials proposed, and r²SCAN+rVV10, optB88-vdW and RPBE are single points on those structures. optB88-vdW is close kin to rev-vdW-DF2, so their agreement shows little. RPBE has no dispersion, so it binds large fragments too weakly, to the slab and to each other. A star marks what is adsorbed. Energies are electronic, with no zero-point energy unless they say so. PET-MAD ran with D3 dispersion. The slab is Rh100, with its lowest 50 atoms held, in a cell of 1.57 nm² by 25 Å, with a dipole correction. Its k-mesh is 2×2 shifted for structures and 3×3 for energies, which are extrapolated from a Gaussian smearing of 0.2 eV. Each energy had a search for lower electronic states. rev-vdW-DF2's also tested for a magnet, and the other methods have spin only where it found one. In a bond or a structure the slab's atoms are marked (s) and the layer's (l), and z is from the slab's highest atom under the layer alone. Atoms count as bonded within 1.22 times the sum of their covalent radii plus 0.1 Å, and hollows of different stacking aren't told apart. Wavenumbers are with the slab held still, so by the reduced mass the stretch of a bond to one of its atoms is too low, by up to about half where that atom is much the lighter. The layer is held still too, so the stretch of a heavy atom's bond to one of its light atoms can be several times too low. The layer's copies are spectators, and whatever the equation names is added to them. Every structure has that same count, which stay whole on the slab but are arranged anew, and its energy is taken against the layer alone, as its own search arranged it, which needn't be the lowest way. What is added can squeeze the spectators into the rest of a small cell, which can cost more than on a wide face at this coverage. Only a metal atom that is added, bare or in a complex, may bond to spectators, and not if one of its ligands is their like. Any other bond to one counts as another species, and so as another step. Whether such a layer would form, or last at a process's temperature, isn't tested here. Each reactant and product is at its lowest found, in a cell of its own with the whole layer. But N2O* was sought by landing the free molecule, so a lower form may lie behind a barrier. A path may pass through such a form, and the values still count from the given one.", "the_layer_alone_in_rev-vdW-DF2": {"copies_by_their_bonds": {"N to 1 Rh (×2)": 4}}, "search": "The learned potential PET-MAD began 18 scans and 40 guesses with the bonds half made, tried tops in 112 further arrangements of the spectators, and refined the lowest. DFT tried 3 of its lowest paths, and a lower one may exist. Moves between sites, of the spectators too, are taken to be faster than the step.", "known_errors": ["Against 15 barriers of small molecules on Ru, Rh, Ir and NiAl, derived from measurements (three are those of functionals that match molecular beams, one of them RPBE), the mean absolute error was 0.41 eV (46% of the mean size) in rev-vdW-DF2, 0.50 (55%) in r²SCAN+rVV10, 0.35 (39%) in optB88-vdW and 0.16 (18%) in RPBE. On average rev-vdW-DF2 put the 7 from the gas 0.56 eV (77%) too low, the 5 splittings on the surface 0.29 eV (31%) too low and the 3 recombinations 0.28 eV (22%) too high. In rev-vdW-DF2, 29 differences between them of over 0.2 eV (0.87 on average) were 58% off, and 86% had the right sign. So rev-vdW-DF2 missed our pass mark (0.2 eV and 25%, with differences under 50% off and 85% right in sign). RPBE met it. Trends between faces are barely tested. No measured case had a halogen, a precursor or a large ligand, or was on Mo or a silicide.", "That check is of clean faces. Among spectators only two values were checked, water's binding among O on Ru and CO's barrier to burning among O on Rh (with 0.44 of a layer, against the measured 0.5), and the mean absolute error was 0.18 eV (20% of the mean size) in rev-vdW-DF2, 0.33 (37%) in r²SCAN+rVV10, 0.18 (21%) in optB88-vdW and 0.27 (30%) in RPBE. These are too few for a pass.", "A lower arrangement may exist. A fragment that is no step's reactant has seldom had such a start.", "Of 161 random states and tops on covered faces, a search twice as long from another seed found one lower by over 0.1 eV for 29 (18%), by 1.12 eV at most, and only a higher one for 25. It found one for 1 of the 2 that had none.", "In 14 random cases with no spin in the narrower cells, VASP's r²SCAN+rVV10 gave the saddles' heights over their two ends within 0.008 eV of this program's on average (1.0% of their mean size), and 0.04 eV at worst."], "outcome": "The top is a saddle that was converged on DFT's forces, with a negative curvature along its mode. DFT relaxations from its two sides gave the structures before and after it. Those could stop at 0.05 eV/Å, so either may be a shelf and no true minimum.", "top_above_the_reactants_eV": {"covered": {"rev-vdW-DF2": 0.04, "r²SCAN+rVV10": 0.03, "optB88-vdW": 0.03, "RPBE": 0.08, "range": "0.05 eV, of values near zero (0.01 eV without RPBE)"}, "clean": {"rev-vdW-DF2": 0.21, "r²SCAN+rVV10": 0.24, "optB88-vdW": 0.1, "RPBE": 0.17}}, "top_above_the_free_molecule_eV": {"covered": {"rev-vdW-DF2": -0.85, "r²SCAN+rVV10": -1.05, "optB88-vdW": -0.96, "RPBE": 0.29, "range": "1.34 eV, 170% of their mean size (0.20 eV without RPBE)", "signs": "differ, but only by RPBE's"}, "clean": {"rev-vdW-DF2": -0.39, "r²SCAN+rVV10": -0.55, "optB88-vdW": -0.47, "RPBE": 0.39}}, "top_above_the_products_eV": {"covered": {"rev-vdW-DF2": 2.39, "r²SCAN+rVV10": 2.53, "optB88-vdW": 2.42, "RPBE": 2.5, "range": "0.14 eV, 6% of their mean size (0.14 eV without RPBE)"}, "clean": {"rev-vdW-DF2": 2.73, "r²SCAN+rVV10": 2.94, "optB88-vdW": 2.75, "RPBE": 2.74}}, "reaction_energy_eV": {"covered": {"rev-vdW-DF2": -2.35, "r²SCAN+rVV10": -2.5, "optB88-vdW": -2.39, "RPBE": -2.43, "range": "0.15 eV, 6% of their mean size (0.15 eV without RPBE)", "signs": "agree"}, "clean": {"rev-vdW-DF2": -2.52, "r²SCAN+rVV10": -2.7, "optB88-vdW": -2.65, "RPBE": -2.58}}, "rise_of_the_top_from_the_clean_face_eV": {"rev-vdW-DF2": -0.46, "r²SCAN+rVV10": -0.5, "optB88-vdW": -0.49, "RPBE": -0.1, "range": "0.40 eV, 103% of their mean size (0.04 eV without RPBE)", "signs": "agree"}, "entrance": "PET-MAD pressed the molecule through the layer onto the slab and lifted it off in several ways, and DFT relaxed only the highest point of the lowest one or two, with the height of its centre held and springs that keep its bonds from stretching far, which can raise it. A point whose layer then moved by over 0.8 Å is passed over, so the easiest way in may be lower. It lay 6.2 Å from the slab, and at -0.12 eV against the free molecule in rev-vdW-DF2. So no clear barrier over the gas was seen, but the potential may hide one further in. The layer moved by up to 0.3 Å in that relaxation, so a point further in may lie higher.", "rates": {"about": "By transition-state theory, at kT/h over the highest in free energy of the top and the two sides, with no tunnelling, diffusion or count of equivalent paths. Where two fragments meet, a constant is per site, and is to be multiplied by both coverages. The adsorbate's atoms vibrate harmonically on a rigid slab, with imaginary modes and those under 50 cm⁻¹ raised to that, which understates the entropy of what is loosely bound. They leave out the layer's own vibrations and the entropy of its arrangements.", "°C": [200, 300, 400], "forward": {"rev-vdW-DF2_zero_point_change_to_the_top_eV": -0.03, "rev-vdW-DF2_prefactor_over_the_top_at_300_°C_per_s": "3.8e+12", "log10_rate_constant_per_s": {"rev-vdW-DF2": [12.4, 12.5, 12.5], "r²SCAN+rVV10": [12.5, 12.5, 12.6], "optB88-vdW": [12.5, 12.5, 12.6], "RPBE": [12.0, 12.1, 12.2], "range": [0.5, 0.4, 0.4], "range_without_RPBE": [0.1, 0.0, 0.1]}}, "backward": {"rev-vdW-DF2_zero_point_change_to_the_top_eV": -0.03, "rev-vdW-DF2_prefactor_over_the_top_at_300_°C_per_s": "2.2e+12", "log10_rate_constant_per_s": {"rev-vdW-DF2": [-12.7, -8.4, -5.3], "r²SCAN+rVV10": [-14.3, -9.7, -6.4], "optB88-vdW": [-13.1, -8.6, -5.5], "RPBE": [-14.0, -9.4, -6.2], "range": [1.6, 1.3, 1.1], "range_without_RPBE": [1.6, 1.3, 1.1]}}, "from_the_gas": {"about": "Of an ideal gas that is trapped at every collision, and then either leaves or takes this step, on 15 sites a nm². It assumes a free way to where the path begins, which may be a ready hole in the layer, so the real chance may be orders of magnitude lower.", "collisions_per_site_and_s_at_10_Pa": [12000.0, 11000.0, 10000.0], "log10_chance_per_collision_if_the_way_in_is_free": {"rev-vdW-DF2": [0.0, 0.0, 0.0], "r²SCAN+rVV10": [0.0, 0.0, 0.0], "optB88-vdW": [0.0, 0.0, 0.0], "RPBE": [-6.6, -6.0, -5.6], "range": [6.6, 6.0, 5.6], "range_without_RPBE": [0.0, 0.0, 0.0]}}}, "in_rev-vdW-DF2": {"apart": {"N2O*": "N to 1 Rh; O to 1 Rh", "N2*": "N to 1 Rh", "O*": "O to 3 Rh"}, "along_the_path": {"before": {"eV_against_the_top_on_the_structures_mesh": -0.04, "parting_N2–O3_Å": 1.36, "bonded": "N to 1 Rh; O to 1 Rh"}, "top": {"eV_against_the_top_on_the_structures_mesh": 0.0, "parting_N2–O3_Å": 1.43, "bonded": "N to 1 Rh; O to 1 Rh"}, "after": {"eV_against_the_top_on_the_structures_mesh": -2.25, "parting_N2–O3_Å": 3.55, "bonded": "N to 1 Rh; O to 3 Rh"}}, "at_the_top": {"bonds_to_the_slab_Å": {"N1–Rh(s)": [2.0], "O3–Rh(s)": [2.05]}, "own_bonds_Å": {"N1–N2": 1.21, "N2–O3": 1.43}, "bader_charge_e": -0.87, "bader_charges_e": {"N1": -0.3, "N2": 0.04, "O3": -0.61}, "work_function_eV": {"the_layer_alone": 3.09, "with_it": 3.32}, "wavenumbers_cm-1": "110i 120 166 254 358 391 423 673 1534", "to_the_nearest_spectators_Å": ["O3–H(l) 2.46", "O3–H(l) 2.61", "N1–C(l) 2.88"], "structure_Å": "N1 0.00 0.00 1.95; N2 -0.98 -0.36 2.55; O3 -2.10 -0.89 1.82; Rh(s) 0.30 -0.12 -0.02; Rh(s) -2.39 -0.18 -0.08; H(l) -3.62 0.50 3.17; H(l) -2.27 -3.15 3.13; C(l) 2.43 -1.38 2.66"}}, "notes": ["Some of the clean face's values are from a cell of another width.", "In RPBE the reactant lies above the free molecule at this structure, so barriers and rates from that state mean little there."], "run_times": ["a search for a fragment's layers with the learned potential PET-MAD (220 atoms): 6,507 s on 16 vCPUs (AMD EPYC).", "anneals by molecular dynamics, and relaxations with a learned potential, and not DFT (160 atoms): 91 s on one shared H100.", "relaxations with a learned potential, and not DFT (160 atoms): 2 s on one shared H100.", "rev-vdW-DF2 relaxation of a slab in our DFT code, 4 runs (160 atoms): 304 to 665 s each on 16 vCPUs (AMD EPYC).", "rev-vdW-DF2 single point on a slab in our DFT code, with a search for lower electronic states, 3 runs (160 to 163 atoms): 145 to 1,406 s each on 16 vCPUs (AMD EPYC, Intel Xeon).", "a search for a fragment's poses with the learned potential PET-MAD (103 atoms): 685 s on 16 vCPUs (AMD EPYC).", "a search for a step's saddles with the learned potential PET-MAD, 2 runs (103 to 163 atoms): 1,545 to 5,638 s each on 16 vCPUs (AMD EPYC).", "a search for a fragment's poses among spectators with the learned potential PET-MAD (163 atoms): 1,975 s on 16 vCPUs (Intel Xeon).", "rev-vdW-DF2 search for a saddle and its ends in our DFT code, with the learned potential PET-MAD choosing the steps (163 atoms): 3,367 s on 16 vCPUs (AMD EPYC).", "r²SCAN+rVV10 single point on a slab in our DFT code, with a search for lower electronic states, 2 runs (160 to 163 atoms): 426 to 819 s each on 16 vCPUs (AMD EPYC, Intel Xeon).", "optB88-vdW single point on a slab in our DFT code, with a search for lower electronic states, 2 runs (160 to 163 atoms): 123 to 179 s each on 16 vCPUs (AMD EPYC, Intel Xeon).", "RPBE single point on a slab in our DFT code, with a search for lower electronic states, 2 runs (160 to 163 atoms): 175 to 184 s each on 16 vCPUs (AMD EPYC, Intel Xeon).", "rev-vdW-DF2 force constants of an adsorbate by finite differences in our DFT code (163 atoms): 980 s on 16 vCPUs (Intel Xeon)."]}